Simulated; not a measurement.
{"what": "The least recoil energy that knocks Cl off a surface, as in sputtering and in the ion step of plasma atomic layer etching", "surface": "a monolayer of MoS₂, then modified (added Cl: 4 in the cell, or 2.9 per nm²)", "kick": "It's given to the Cl atom, along the outward normal.", "series": "Other records change the material, its ending, the modifier, its coverage, the kicked atoms or the angle.", "method": "Born–Oppenheimer molecular dynamics in plane-wave PAW DFT, with r²SCAN in VASP, a cutoff of 400 eV and no dipole correction. It has Γ alone, Gaussian smearing of 0.08 eV, whose free energy it follows, and the PAW files Cl, Mo and S.", "search": "The kicked atoms are given one common velocity, and the rest start still, at 0 K. Velocity Verlet moves them on VASP's forces, with no thermostat and a time step that keeps each move under about 0.1 Å. As bonds stretch, the electrons are solved again from spin-polarised starts, and a lower state is taken. A trial near the threshold then goes back to about where that state became the lower. The energy that it still gains is added to the outward motion of the kicked atoms and their ligands. A trial ends once the leading atom has turned back, or has come clear, with whatever it carries, by 2.5 Å more than the covalent radii's sum and at least 4 Å, or by 0.8 Å less once it's over the whole slab and pulled by under 0.2 eV/Å. One that does neither in 1.6 ps or 700 steps, or that nears the slab's next image, counts as not leaving. One that is clear counts as leaving if it has energy to spare. That is its kinetic energy along the normal, less the binding that remains and the numerical drift of the total energy, of which a hot molecule, or one with atoms that weren't kicked, is charged only its rise's share. The binding comes from the slab and the fragment calculated apart, each neutral and as it stands. Kicks are tried until one that takes it off and one that doesn't lie within 6%. That assumes that a stronger kick never does less, which can fail where the atom runs into others or can take them with it. Where that seemed likely, a weaker kick was tried too.", "limits": "This is one site and one direction, and counts only the first flight. What leaves is taken to be neutral, and the electrons stay in their lowest state that was found. Their total spin is free to change, which a real flight may be too quick for, and would then cost more. There are no vibrations, which would spread the threshold, and no spin–orbit coupling, which would lower it for a heavy open-shell atom. It isn't the ion energy at which sputtering begins, since an ion passes on only part of its energy, and that has to be turned outwards.", "check_against_measurements": "Three thresholds in r²SCAN were checked against electron-beam damage. A threshold's largest part is the energy to free an atom, which was checked by 24 elements' cohesive energies, without zero-point or spin–orbit terms. In r²SCAN those are a mean of 0.36 eV (6%) off, and the differences between elements 0.51 eV (25%), of which 94% have the right sign. The three thresholds meet the marks that were set beforehand, and those differences miss theirs, of 20%. Neither check has a surface of this sort, so it's unchecked.", "slab": "Mo₁₆Cl₄S₃₂, over 140 Å². The sheet has the bulk crystal's lattice, and hangs free. The modified layer is the lowest, in r²SCAN+rVV10 in our DFT code, of those that learned potentials proposed after 8,009 trial structures. A plasma leaves a layer that is less ordered, and often thicker. Its lattice is r²SCAN+rVV10's, from our DFT code. Its free atoms were relaxed in r²SCAN in VASP, to a largest force of 0.04 eV/Å.", "threshold_in_r²SCAN": {"eV": 3.32, "between_eV": [3.26, 3.439], "found": "where the spare energy vanishes, by interpolation", "the_Cl_leaves_just_above_it_as": "Cl", "ratio_to_the_frozen_removal_energy": 1.04}, "the_kicked_atoms": {"about": "In r²SCAN, before the kick. Bonds are judged by distance, up to 1.25 times the covalent radii's sum, but none is counted between a compound's cations, and only one for an H on a non-metal. Bader's charges scatter by about 0.1 e between like atoms.", "kicked_mass_Da": 35.5, "depth_of_the_Cl_under_the_highest_atom_Å": 0.0, "bonds_to_the_rest_Å": {"Cl–Mo": [2.33]}, "Bader_charges_e": {"the_kicked_Cl": -0.45, "mean_of_the_atoms_that_hold_it": {"Mo": 1.59}}, "the_slab's_gap_on_these_k_points_eV": 0.3, "the_slab's_moment_μB": 2.0}, "frozen_removal_energy": {"about": "The energy to take the kicked atoms far away with every atom frozen, theirs and the slab's, as single points on the r²SCAN structure. The slab and the free atoms are each neutral, and each the lowest that a few starting spins led to. The other methods start from r²SCAN's electronic states, and only rVV10 has long-range dispersion. Nothing relaxes, so it's more than a desorption energy.", "eV": {"r²SCAN": 3.19, "r²SCAN+rVV10": 3.28, "PBEsol": 3.62, "RPBE": 2.98, "HSE06": 3.02}, "the_methods": "agree that it costs energy", "spread_eV": 0.64, "spread_%_of_r²SCAN's": 19.9, "moments_in_r²SCAN_μB": {"free Cl": 1, "the slab that is left": 3.0}}, "trials_in_r²SCAN": [{"kick_eV": 3.26, "outcome": "Cl comes clear, but would fall back", "after_fs": 109, "steps_calculated": 32, "highest_rise_Å": 2.43, "kinetic_energy_along_the_normal_eV": 0.28, "binding_that_remains_eV": 0.33, "spare_eV": -0.07, "drift_of_the_total_energy_%_of_the_kick": 0.4}, {"kick_eV": 3.439, "outcome": "Cl leaves", "after_fs": 97, "steps_calculated": 30, "highest_rise_Å": 2.45, "kinetic_energy_along_the_normal_eV": 0.46, "binding_that_remains_eV": 0.33, "spare_eV": 0.14, "drift_of_the_total_energy_%_of_the_kick": -0.2}, {"kick_eV": 4.769, "outcome": "Cl leaves", "after_fs": 66, "steps_calculated": 29, "highest_rise_Å": 2.55, "kinetic_energy_along_the_normal_eV": 1.83, "binding_that_remains_eV": 0.34, "spare_eV": 1.49, "drift_of_the_total_energy_%_of_the_kick": 0.1}], "the_slowest_flight_that_left": {"about": "In r²SCAN, after the kick of 3.439 eV. The rise, the kinetic energy and the pull are along the normal, for the centre of mass of the kicked atoms with any ligands that hung on them, less any that have broken away. Their moment is that within the PAW spheres, which hold only part of it.", "columns": ["fs", "rise_Å", "kinetic_energy_eV", "the_cell's_potential_energy_eV", "pull_back_eV_per_Å", "moment_μB"], "rows": [[14.0, 0.57, 2.55, 0.88, 2.17, 0.02], [27.08, 1.01, 1.66, 1.71, 1.78, 0.11], [47.06, 1.53, 0.94, 2.37, 0.99, 0.27], [71.87, 2.02, 0.59, 2.59, 0.46, 0.42]], "hardest_pull_eV_per_Å": 2.17, "at_a_rise_of_Å": 0.57, "as_Cl_comes_clear": {"angle_from_the_normal_deg": 22, "kinetic_energy_of_its_sideways_motion_eV": 0.08, "kinetic_energy_of_the_slab_eV": 0.34, "largest_move_of_an_atom_of_the_slab_Å": 0.3}}, "least_energy_of_a_particle_that_could_give_the_kick": {"about": "By the kinematics of one elastic head-on collision, from the r²SCAN threshold. They hold only for one direct hit from behind the atom, as by an electron that has crossed a thin foil, and aren't thresholds for a plasma's ions.", "an_ion_eV": {"He": 9.1, "Ne": 3.59, "Ar": 3.33, "Kr": 3.97, "Xe": 4.95}, "an_electron_keV": 51.0}, "tests_of_the_method": {"The frozen removal energy in r²SCAN on a shifted 2×2 mesh": {"eV": 3.21, "difference_eV": 0.01, "difference_%": 0.4}}, "structure": {"about": "In Å, with atoms counted from 0.", "cell": [[12.693, 0.0, 0.0], [-6.346, 10.992, 0.0], [0.0, 0.0, 21.6]], "symbols": ["S", "S", "S", "S", "S", "S", "S", "S", "S", "S", "S", "S", "S", "S", "S", "S", "Mo", "Mo", "Mo", "Mo", "Mo", "Mo", "Mo", "Mo", "Mo", "Mo", "Mo", "Mo", "Mo", "Mo", "Mo", "Mo", "S", "S", "S", "S", "S", "S", "S", "S", "S", "S", "S", "S", "S", "S", "S", "S", "Cl", "Cl", "Cl", "Cl"], "positions": [[1.584, 0.859, 1.973], [0.036, 3.719, 1.954], [-1.584, 6.421, 1.985], [-3.18, 9.144, 1.999], [4.748, 0.898, 1.965], [3.178, 3.67, 1.998], [1.622, 6.427, 2.037], [-0.014, 9.131, 1.991], [7.918, 0.87, 1.926], [6.336, 3.673, 1.981], [4.76, 6.462, 2.069], [3.182, 9.158, 2.138], [11.129, 1.013, 1.929], [9.502, 3.719, 1.929], [7.903, 6.419, 2.02], [6.266, 9.184, 2.225], [0.012, 1.88, 3.467], [-1.584, 4.576, 3.519], [-3.167, 7.312, 3.562], [-4.723, 10.026, 3.578], [3.17, 1.814, 3.534], [1.59, 4.575, 3.566], [-0.006, 7.311, 3.565], [-1.588, 10.066, 3.543], [6.345, 1.814, 3.511], [4.764, 4.571, 3.567], [3.157, 7.31, 3.667], [1.561, 10.046, 3.543], [9.495, 1.863, 3.42], [7.937, 4.565, 3.543], [6.374, 7.294, 3.627], [3.473, 9.93, 7.55], [1.557, 0.914, 5.071], [-0.021, 3.636, 5.089], [-1.59, 6.378, 5.114], [-3.124, 9.142, 5.121], [4.767, 0.911, 5.086], [3.176, 3.631, 5.109], [1.546, 6.369, 5.16], [-0.021, 9.148, 5.102], [7.965, 0.925, 5.034], [6.359, 3.625, 5.095], [4.776, 6.36, 5.164], [3.098, 9.131, 5.239], [11.089, 0.651, 4.738], [9.539, 3.61, 5.06], [7.976, 6.35, 5.135], [4.648, 11.792, 6.813], [1.273, 10.017, 8.053], [4.056, 10.853, 9.613], [6.507, 9.07, 5.322], [4.563, 8.013, 8.039]], "held_atoms": [], "kicked_atoms": [49], "direction_of_the_kick": [0, 0, 1], "moves_of_over_0.2_Å_by_the_end_of_the_trial_at_3.439_eV": {"S 43": [0.1, 0.15, 0.12], "S 47": [-0.04, -0.04, 0.21], "Cl 48": [0.04, 0.16, 0.25], "Cl 49": [-0.25, -0.38, 2.45], "Cl 51": [0.09, 0.08, 0.25]}}, "run_times": ["r²SCAN relaxation in VASP (52 atoms): 2,679 s on 16 vCPUs (Intel Xeon).", "single point in VASP (r²SCAN), 7 runs (51 to 52 atoms): 256 to 727 s each on 16 vCPUs (AMD EPYC, Intel Xeon).", "single points of a free atom or molecule in VASP, in several spin states (r²SCAN) (1 atoms): 31 s on 16 vCPUs (AMD EPYC).", "a leg of a r²SCAN trajectory in VASP, 6 runs (52 atoms): 1,706 to 7,042 s each on 16 vCPUs (AMD EPYC, Intel Xeon).", "single points in VASP (r²SCAN, r²SCAN+rVV10, PBEsol, RPBE), 2 runs (51 to 52 atoms): 339 to 432 s each on 16 vCPUs (AMD EPYC).", "single points of a free atom or molecule in VASP, in several spin states (r²SCAN, r²SCAN+rVV10, PBEsol, RPBE) (1 atoms): 41 s on 16 vCPUs (AMD EPYC).", "r²SCAN single point in VASP, with Bader's charges by critic2 (52 atoms): 205 s on 16 vCPUs (AMD EPYC).", "single points in VASP (r²SCAN, HSE06), 2 runs (51 to 52 atoms): 1,172 to 1,191 s each on 16 vCPUs (AMD EPYC).", "single points of a free atom or molecule in VASP, in several spin states (r²SCAN, HSE06) (1 atoms): 42 s on 16 vCPUs (Intel Xeon)."]}